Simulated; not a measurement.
{"formula": "Pd3Te2", "space_group": "Cmcm", "property": "surface energy and work function", "of": {"face": "(0 0 1)", "termination": "half a plane of Te, with Pd at 0.55 Å beneath it as cut"}, "method": {"name": "r²SCAN on a slab", "program": "dft", "known_error": "In our r²SCAN tests, work functions were 0.2 eV too low on average and up to 0.7 (37 faces of 16 crystals), and five elements' mean surface energies within 21% of measurement; compounds' are untested."}, "notes": ["The surface stress is rough: in our test on one face of a metal, it went from 0.8 to 1.9 N/m with the mesh and the thickness.", "The cut leaves half of one plane on each side, and a face that ends in a whole plane can have very different values.", "The cut breaks 24.0 Pd–Te (2.73 to 2.90 Å) and 16.0 Pd–Pd (3.01 to 3.18 Å) bonds per nm², for the two new faces together.", "The slab is bare and stoichiometric. A learned potential (PET-OMat) chose its cut and starting positions, from which r²SCAN relaxed it, with its middle held. A reconstruction may have been missed, and no other thickness was tried.", "The values leave out spin–orbit coupling.", "The remaining notes are on the crystal's structure and ground state.", "A real form can lie above another if it is made at high pressure or temperature. DFT can also misrank two forms, as r²SCAN puts rutile above anatase, and hcp Co above bcc."], "values": {"surface_energy_J_per_m2": 0.72, "work_function_eV": 4.71, "tensile_surface_stress_averaged_over_directions_N_per_m": 0.8, "outer_atoms_move_out_from_slab_middle_A": {"Te": -0.08}}, "structure": {"cell": {"a": 3.903, "b": 12.818, "c": 7.932}, "sites": [["Pd", "4c", 0, 0.4655, 0.25], ["Pd", "8f", 0, 0.3381, 0.5688], ["Te", "4a", 0, 0, 0], ["Te", "4c", 0, 0.2578, 0.25]], "relaxed_in": "r²SCAN", "starting_structure": "a calculated one from the Materials Project", "slab": {"atoms": 40, "thickness_A": 15.9, "surface_cell": {"a": 6.7, "b": 7.81, "gamma": 106.9}}}, "ground_state": {"method": "r²SCAN", "program": "dft", "energy_above_hull_meV_per_atom": 63, "magnetic_order": "none"}, "notes_on_the_results": {"notes": ["Another cut of this face gives 0.77 J/m².", "The remaining notes are on the crystal's structure and ground state.", "The crystal lies 63 meV per atom above another structure of this formula, one from OQMD in space group R32."]}, "run_times": {"this_property": ["The learned potential PET-OMat, first guess at the structure, which DFT may not use (10 atoms): 7 s on 4 vCPUs (Intel Xeon).", "The learned potential PET-OMat, screening and relaxations of candidate slabs, 4 runs (at most 112 atoms): from 28 s (1 face) to 7.8 min (13 faces) on 16 vCPUs, summing to 11 min.", "r²SCAN relaxation in a fixed cell, 4 runs (cell with vacuum): from 3.9 min (40 atoms, 25 k-points, 5 steps) to 15 min (40 atoms, 30 k-points, 9 steps) on 16 vCPUs (AMD EPYC), summing to 30 min.", "r²SCAN single point, 7 runs: from 30 s (10 atoms, 1,127 k-points) to 4.5 min (40 atoms, 63 k-points, cell with vacuum) on 16 vCPUs, summing to 17 min.", "Together these used 15 vCPU-hours.", "These runs were for 4 cuts of its faces together."]}}